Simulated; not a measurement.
{"formula": "LaSc2Zr", "space_group": "P4/mmm", "property": "Bader charges", "method": {"name": "r²SCAN, with Bader's analysis of the density", "program": "our DFT code", "known_error": "In our tests on over 100 crystals, our DFT code's and VASP's mean charges of an element differed by 0.01 e in the median, and by about 0.3 e at most, in perchlorates, where our DFT code's match a calculation with all the electrons."}, "notes": ["A Bader charge is not an oxidation state: in a salt it's usually smaller, and in an alloy it also counts how the atoms share the space.", "Our own script averages the atoms' charges, and gives any maximum of the density on a bond between two like atoms of a non-metal or metalloid to those atoms.", "Electrons between the atoms, as in an electride, count as an atom's unless the density has a maximum there."], "caution": "The crystal's structure or ground state is in some doubt; see the notes after the results.", "structure": {"cell": {"a": 3.329, "c": 9.827}, "sites": [["La", "1a", 0, 0, 0], ["Sc", "2h", 0.5, 0.5, 0.2817], ["Zr", "1b", 0, 0, 0.5]], "relaxed_in": "r²SCAN", "starting_structure": "a calculated one from the Alexandria database"}, "values": {"mean_charges_e": {"La": -0.26, "Sc": 0.81, "Zr": -1.36}, "mean_basin_volumes_Å3": {"La": 36.0, "Sc": 18.5, "Zr": 35.9}}, "ground_state": {"method": "r²SCAN", "program": "our DFT code", "energy_above_hull_meV_per_atom": 88, "magnetic_order": "antiferromagnetic", "kind_of_order_is_decided_in_this_method": false}, "notes_on_the_results": {"notes": ["The remaining notes are on the crystal's structure and ground state.", "The magnetic order is undecided, since the lowest states are too close to rank with confidence. DFT often gives a metal weak moments that the real one lacks, so this one's may not be real."]}, "run_times": {"this_property": ["Our DFT code, r²SCAN single point with Bader charges (8 atoms, 968 k-points, spin-polarised): 48 s on 16 vCPUs (AMD EPYC)."]}}